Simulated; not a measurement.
{"formula": "Y4SnBiN", "space_group": "Cmcm", "property": "orbital make-up of the electronic states", "method": {"name": "r²SCAN+rVV10, with Löwdin's projections of the states", "program": "our DFT code", "known_error": "In our tests on 61 crystals, our DFT code and VASP agreed within 0.05 eV on a centre and 1 point on a share nine times in ten, but another choice of orbitals often changes a share by 10 to 60% of itself, and typically moves a centre by 0.1 eV, or by 0.3 for an early metal's d and 0.7 for a metal's p."}, "notes": ["Our DFT code projects the states on free atoms' orbitals, made orthogonal by Löwdin's method, and our own script averages over energy, so counts and shares are approximate.", "A shell's centre is the mean energy of the middle 80% of its filled states, over all its element's atoms, and its marks are the means around their 10% and 90% points. Its count includes its share of the bonds, so a formally empty shell has one too.", "What a shell has below the lowest energy that is counted, as in the 2s bands of N, O and F, is left out, so its count can be short.", "Energies are from the Fermi level, and states are counted down to −12 eV, or −17 for Sn 5s and Bi 6s. A shell may have gaps between its marks, so its centre is a mean and needn't be a level. Weight in a distant band can pull a mark far out, and the centre too.", "Densities of states are of both spins, and are converged to about 5%, except beside narrow peaks and in dips. Those at the Fermi level are averaged over about 0.1 eV, so beside a steep edge they take in its tail.", "The rest of the states lies in shells that aren't named, such as most elements' outer s, or in no orbital, as between the atoms. Most metals' empty p shells aren't projected on, so their neighbours' counts and shares take in part of that weight.", "The d shell of Y is wide enough to take in part of the neighbours' states, so its weight in the filled states and at the Fermi level can be too high.", "These states are calculated without spin–orbit coupling, which would split Bi 6p and Sn 5p."], "caution": "The crystal's structure or ground state is in some doubt; see the notes after the results.", "values": {"filled_shells": {"Y 4d": {"electrons_per_atom": 1.9, "centre_eV": -2.59, "lower_mark_eV": -6.0, "upper_mark_eV": -0.3}, "Sn 5s": {"electrons_per_atom": 1.3, "centre_eV": -7.76, "lower_mark_eV": -8.0, "upper_mark_eV": -6.4}, "Sn 5p": {"electrons_per_atom": 3.3, "centre_eV": -2.25, "lower_mark_eV": -3.8, "upper_mark_eV": -1.4}, "Bi 6s": {"electrons_per_atom": 1.6, "centre_eV": -11.72, "lower_mark_eV": -11.9, "upper_mark_eV": -11.1}, "Bi 6p": {"electrons_per_atom": 3.8, "centre_eV": -3.27, "lower_mark_eV": -4.5, "upper_mark_eV": -2.2}, "N 2p": {"electrons_per_atom": 4.1, "centre_eV": -4.01, "lower_mark_eV": -5.0, "upper_mark_eV": -2.9}}, "states_at_the_fermi_level_per_eV_per_atom": 0.41, "mean_states_per_eV_per_atom_in_ranges_from_the_fermi_level": {"−1.5 to 0 eV": 0.24, "−0.3 to 0 eV": 0.43, "0 to 0.3 eV": 0.55, "0 to 1.5 eV": 0.73}, "shares_at_the_fermi_level_percent": {"Y 4d": 86, "Sn 5p": 4, "Bi 6p": 2, "N 2p": 2, "the rest": 5}, "states_at_the_fermi_level_per_eV_per_atom_of_its_element": {"Y 4d": 0.62, "Sn 5s": 0.007, "Sn 5p": 0.13, "Bi 6s": 0.007, "Bi 6p": 0.072, "N 2p": 0.05}}, "structure": {"cell": {"a": 6.58, "b": 16.181, "c": 6.585}, "sites": [["Y", "4c", 0, 0.0852, 0.25], ["Y", "4c", 0, 0.4106, 0.25], ["Y", "8d", 0.25, 0.25, 0], ["Sn", "4c", 0, 0.8915, 0.25], ["Bi", "4c", 0, 0.6061, 0.25], ["N", "4c", 0, 0.2511, 0.25]], "relaxed_in": "r²SCAN+rVV10", "starting_structure": "a calculated one from the Alexandria database"}, "ground_state": {"method": "r²SCAN+rVV10", "program": "our DFT code", "energy_above_hull_meV_per_atom": 80, "magnetic_order": "ferromagnetic"}, "notes_on_the_results": {"notes": ["Within 1.5 eV of the Fermi level the density of states, per eV and atom and averaged over about 0.1 eV, is highest (0.98) at +1.30 eV. Within 1.5 eV of the Fermi level it is lowest (0.040) at −0.85 eV.", "The remaining notes are on the crystal's structure and ground state.", "DFT often gives a metal weak moments that the real one lacks, so this one's may not be real."]}, "run_times": {"this_property": ["Our DFT code, r²SCAN+rVV10 single point with density of states (14 atoms, 6×6×6 k-mesh, 1,210-point k-mesh for the density of states, spin-polarised): 91 s on 16 vCPUs (AMD EPYC)."]}}